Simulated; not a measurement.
{"formula": "KF·2H2O", "space_group": "Pmc2_1", "property": "point defect", "of": {"defect": "K vacancy"}, "method": {"name": "HSE06 supercell at one k-point, with the atoms held where r²SCAN+rVV10 left them after a search in PBEsol, and corrected for its size", "program": "VASP 6.6.1, with our DFT code for the band gap and the permittivities, and pydefect 0.10.1 for the correction", "known_error": "This sort of defect wasn't checked systematically, but donors' levels deeper than 0.1 eV were 0.3 eV from measured ones on average, and anion vacancies' 0.5 eV; it binds localised holes less deeply than our study in r²SCAN, by up to 2 eV in the widest gaps."}, "notes": ["Charges from +1 to −1 were calculated, in a supercell of 64 atoms whose images lie 9.6 Å apart. There, at one mean-value k-point, away from Γ, VASP relaxed five defect structures with PBEsol, and then, with r²SCAN+rVV10, the best at each charge that the defect held. A relaxation stops, often at its first step in the second functional, once it is predicted to gain under 4 meV more in the first or 8 meV in the second, and that gain is counted. One that runs out of steps may have up to 50 meV left. The size correction (after Kumagai and Oba) uses a static permittivity of 3.7 to 4.6 by axis.", "The remaining notes are on the crystal's structure and ground state.", "The gap in r²SCAN+rVV10 is typically 20 to 30% too narrow, by our tests."], "caution": "Some of these results are doubtful; see the notes after them.", "values": {"host_band_gap_eV": 7.27, "stable_charges": [0, -1], "further_charges_may_be_stable": true, "transition_levels": [{"charges": "0/-1", "above_valence_band_eV": 1.2, "below_conduction_band_eV": 6.07}]}, "structure": {"cell": {"a": 4.054, "b": 5.099, "c": 8.654}, "sites": [["K", "2a", 0, 0.1093, 0], ["O", "2a", 0, 0.3009, 0.2903], ["O", "2b", 0.5, 0.2068, 0.6048], ["H", "2b", 0.5, 0.2739, 0.7106], ["H", "2b", 0.5, 0.3621, 0.5386], ["H", "4c", 0.1906, 0.4054, 0.3228], ["F", "2b", 0.5, 0.4028, 0.893]], "relaxed_in": "r²SCAN+rVV10", "starting_structure": "a calculated one from the Materials Project"}, "ground_state": {"method": "r²SCAN+rVV10", "program": "our DFT code", "energy_above_hull_meV_per_atom": 0, "magnetic_order": "none"}, "notes_on_the_results": {"notes": ["VASP then ran HSE06 on two of the defect's structures and on the perfect cell, with the atoms held. Those are the states that were stable in r²SCAN or might become so, and the hybrid hasn't tested any other charge. The valence-band top is the perfect cell's highest level, moved by r²SCAN's step from its k-point to the true top, and the gap of 7.3 eV is HSE06's by our DFT code.", "As the Fermi level rises through the gap, the defect's charge goes from 0 to −1. (0/−1) lies 1.20 eV above the valence-band top and 6.07 eV below the conduction-band bottom. No positive state was found to be stable in the gap (but no starting structure put a second hole into the first one's distortion).", "Counting from the valence-band top, the study from r²SCAN+rVV10's energies, in the same gap, has (0/−1) at 2.88 eV. That study's energy at a charge of 0 isn't plain r²SCAN's, whose self-interaction tends to spread a carrier. The trapped hole's energy is taken from its orbital, as calculated in the same structure without that carrier.", "At a charge of −1, its 2 nearest F (at first 2.68 Å away) move about 0.25 Å outwards, its 4 nearest O (at first 2.70 to 2.77 Å away) move about 0.15 Å outwards, and its 8 nearest H (at first 3.01 to 3.27 Å away) move about 0.05 Å outwards. At a charge of 0, with one unpaired electron and 92% of the atoms' spin on one O, its 2 nearest F (at first 2.68 Å away) move about 0.25 Å outwards, its 4 nearest O (at first 2.70 to 2.77 Å away) move about 0.1 Å outwards, and its 8 nearest H (at first 3.01 to 3.27 Å away) move by up to 0.1 Å outwards and 0.1 Å inwards.", "At a charge of 0, HSE06 leaves a force of 1.0 eV/Å, net of any in the perfect cell, on an atom, so that state might gain up to some tenths of an eV by relaxing. With self-interaction taken out, the study in r²SCAN traps a hole 2.88 eV from the valence-band top, at a charge of 0. Methods can differ by half an eV or more on such a carrier, even on one structure.", "HSE06 often makes so wide a gap too narrow, by a few tenths of an eV or, in the widest, by over 2 eV, so levels may lie further from one edge or both than is given, and one just inside the true gap may be missed."]}, "run_times": {"this_property": ["Our DFT code, r²SCAN single point, 2 runs (16 atoms): 8 s (48 k-points) and 15 s (210 k-points) on 4 vCPUs (AMD EPYC).", "Our DFT code, r²SCAN single point with band energies (16 atoms, 48 k-points, bands at 85 k-points): 7 s on 16 vCPUs (AMD EPYC).", "Our DFT code, r²SCAN single point with band energies, 2 runs (16 atoms, 48 k-points): 8 s (bands at 8 k-points) and 10 s (bands at 16 k-points) on 4 vCPUs (AMD EPYC).", "Our DFT code, HSE06 single point (16 atoms, 32 k-points): 20 s on 16 vCPUs (Intel Xeon).", "Our DFT code, r²SCAN single point with band energies (16 atoms, 108 k-points, bands at 4 k-points): 14 s on 4 vCPUs (Intel Xeon).", "Our DFT code, r²SCAN DFPT Γ-point phonons, permittivity and Born charges with their ground state (16 atoms, 48 k-points, further k-points of its own for the field's response): 39 s on 4 vCPUs (AMD EPYC 9R45).", "pydefect, finite-size charge corrections, 13 runs: 2 to 3 s each on 4 vCPUs, summing to 28 s.", "Its runs, timed or not, include those on the perfect crystal, and the semilocal search for the defect's structures."]}}